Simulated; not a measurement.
{"formula": "BaMgSiSe4", "space_group": "P2_1/m", "property": "refractive index and optical absorption", "method": {"name": "r²SCAN+rVV10 by independent particles, moved to HSE06's gap, without excitons, local fields, phonons or spin–orbit coupling", "program": "dft", "known_error": "In our tests on 54 crystals with direct gaps over 1.2 eV, it missed the refractive index measured below the gap by 3% on average, while Abbe numbers were about a quarter too high, and absorption near the edge was often only half the measured."}, "notes": ["The onsets share the error of HSE06's gap. In our tests on 150 semiconductors to which it gave 1 to 4 eV, HSE06 missed the measured gap by 0.3 eV on average, and was up to about 1 eV too narrow in ionic ones.", "Coordinates of k are in the reciprocal axes of the conventional cell.", "The remaining notes are on the crystal's structure and ground state.", "The gap in r²SCAN+rVV10 is typically 20 to 30% too narrow, by our tests."], "caution": "The crystal's structure or ground state is in some doubt; see the notes after the results.", "structure": {"cell": {"a": 6.295, "b": 7.102, "c": 8.673, "beta": 105.83}, "sites": [["Ba", "2e", 0.2366, 0.25, 0.0633], ["Mg", "2e", 0.1715, 0.25, 0.5174], ["Si", "2e", 0.7807, 0.25, 0.6833], ["Se", "2e", 0.538, 0.25, 0.441], ["Se", "2e", 0.6572, 0.25, 0.903], ["Se", "4f", 0.0309, 0.0071, 0.7139]], "relaxed_in": "r²SCAN+rVV10", "starting_structure": "a calculated one from the Alexandria database"}, "values": {"refractive_index_at_long_wavelengths": 2.37, "electronic_permittivity": 5.62, "refractive_index_at_589_nm": 2.5, "refractive_index_at_589_nm_by_polarisation": {"along b": 2.48, "at 6° from a": 2.48, "nearly perpendicular to the ab plane": 2.54}, "birefringence_at_long_wavelengths": 0.07, "birefringence_at_589_nm": 0.068, "abbe_number": null, "onset_of_direct_absorption_at_1_per_μm_eV": 3.36, "onset_above_band_gap_eV": 0.87, "onset_of_direct_absorption_at_10_per_μm_eV": 4.04, "direct_absorption_at_589_nm_per_μm": 0, "efficiency_of_an_ideal_solar_cell_0.5_μm_thick_by_direct_absorption_percent": 4.0}, "ground_state": {"method": "r²SCAN+rVV10", "program": "dft", "energy_above_hull_meV_per_atom": 78, "magnetic_order": "none"}, "notes_on_the_results": {"notes": ["Every transition is moved up by 0.48 eV, which makes the least direct gap 2.67 eV, as in HSE06. The band gap in HSE06 is 2.48 eV, and without phonons nothing is absorbed between the two.", "The transition across r²SCAN+rVV10's least direct gap, at the zone-boundary point k = (0.5, 0, 0), is forbidden or nearly so: its Kane energy 2|p|²/m is under 0.01 eV. The first transition at that point whose mean Kane energy is 1 eV or more lies 1.62 eV higher.", "Direct absorption that is under 1 per μm, but can still matter in a thick piece, begins at the least direct gap of 2.67 eV.", "Some polarisation reaches 1 per μm at 2.77 eV, and at 3.67 eV all of them do, a spread of 0.89 eV. The first polarisation lies along b and the last at 48° from a, 90° apart. In between, the strongest absorption falls back to 1.4 per μm, at 2.92 eV.", "Up to 10 eV, the mean ε₂, smoothed by 0.1 eV, has a peak of 9.8 at 6.4 eV.", "The mean index rises by 0.1070 from 656 to 486 nm, for an Abbe number of 14.0, which doesn't count, since the crystal absorbs at or near those wavelengths.", "Sunlight (AM1.5G) offers 6.4 mA/cm² above the band gap of 2.48 eV, of which a film 500 nm thick on a mirror, with no reflection at its front, absorbs 2.0 by direct transitions. With only the radiative loss of a perfect absorber with that gap, a film's efficiency would be 4.0%.", "The remaining notes are on the crystal's structure and ground state.", "Another structure of this formula, one from our own calculations in space group Ama2, lies 67 meV per atom below the crystal."]}, "run_times": {"this_property": ["HSE06 single point with band energies (14 atoms, 24 k-points, bands at 5 k-points): 31 s on 16 vCPUs (AMD EPYC).", "r²SCAN+rVV10 single point with independent-particle optics (14 atoms, 48 k-points, 24-point k-mesh for the optics, 166 bands, k·p interpolation between the k-points): 1.7 min on 4 vCPUs (AMD EPYC).", "r²SCAN+rVV10 single point with independent-particle optics (14 atoms, 48 k-points, 1 k-point for the optics, 36 empty bands): 39 s on 4 vCPUs (AMD EPYC).", "Together these used 18 vCPU-minutes."]}}